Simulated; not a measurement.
{"formula": "Sr2Zn4InGa3", "space_group": "P-4m2", "property": "optical response and colour of a metal", "method": {"name": "r²SCAN", "program": "dft", "known_error": "In our tests on 21 metals, its reflectance near 633 nm missed the measured one by 4 percentage points in the median, but by 19 to 28 in copper, TiN and AuAl₂, and in an earlier test by 38 in VN."}, "notes": ["The spectrum is that of independent particles, without local fields or spin–orbit coupling. The free electrons' damping isn't calculated, but taken as 0.1 eV. The transitions between bands are smeared by 0.1 eV, and their lifetimes, which would smooth peaks and dips, are left out.", "A reflectance is a flat surface's at normal incidence, and the colour is that of its mirror reflection in daylight. They and ε are means over polarisations. The film is free-standing and has that mean ε, and the sunlight is AM1.5G. The sphere is far smaller than the wavelength, and a value for a range is a mean over photon energy. The dip is the lowest clear local minimum from 390 to 750 nm, and its place is only rough.", "The lowest plasmon is taken as the first energy at which ε₁ rises through zero with an ε₂ under 2, or under 5 if that zero is sharp. The strongest peak of energy loss can lie far higher. Over 8 eV ε₁ often grazes zero, so the plasmon can be many eV wide, and another zero could have counted. Its energy hasn't been tested against measurement."], "structure": {"cell": {"a": 4.38, "c": 10.951}, "sites": [["Sr", "2g", 0, 0.5, 0.2404], ["Zn", "1a", 0, 0, 0], ["Zn", "1b", 0.5, 0.5, 0], ["Zn", "2g", 0, 0.5, 0.6449], ["In", "1c", 0.5, 0.5, 0.5], ["Ga", "1d", 0, 0, 0.5], ["Ga", "2g", 0, 0.5, 0.874]], "relaxed_in": "r²SCAN", "starting_structure": "a calculated one from the Alexandria database"}, "values": {"unscreened_plasma_energy_of_free_electrons_eV": 5.85, "least_unscreened_plasma_energy_over_polarisations_eV": 5.57, "polarisation_of_plasmon_and_onset": "none, as they are those of the mean ε", "lowest_plasmon_eV": 12.02, "interband_onset_eV": null, "reflectance_percent": {"450 nm": 52, "550 nm": 55, "633 nm": 50, "650 nm": 52}, "permittivity_at_633_nm": {"ε1": -2.2, "ε2": 15}, "dip_in_reflectance": {"wavelength_nm": 620, "reflectance_percent": 49}, "interband_ε2": {"0.5 eV": 39, "0.75 eV": 27, "1 eV": 16, "1.25 eV": 17, "1.5 eV": 19, "2 eV": 15, "3 eV": 16, "5 eV": 4.5}, "plasmonic_quality_−ε1/ε2_at_633_nm": 0.14, "colour_CIELAB": {"L*": 78, "a*": -4, "b*": 0, "C*": 4}, "sunlight_absorbed_by_an_opaque_piece_percent": 37, "daylight_through_a_10_nm_film_percent": 26, "width_of_hyperbolic_range_eV": 0.0, "absorption_of_a_small_sphere_in_water_um2_per_um3": {"400 to 700 nm": 16, "700 to 1350 nm": 6.5}, "mean_interband_ε2_from_800_to_2500_nm": 22}, "ground_state": {"method": "r²SCAN", "program": "dft", "energy_above_hull_meV_per_atom": 25, "magnetic_order": "none"}, "notes_on_the_results": {"notes": ["The free electrons' plasma energy is 5.85 eV (6.0 across c and 5.6 along c). With the transitions between bands, the lowest plasmon lies at 12.02 eV, where the mean ε₁ rises through zero and ε₂, with the free electrons' part, is 0.40.", "Up to 8 eV, the mean ε₂ of the transitions between bands has a local peak of 19 at 1.5 eV. It is already over 1 at 0.3 eV, the lowest energy that is looked at, so no onset is given. A clear window, in which it stays under 1 just above the plasmon, is looked for only where the plasmon lies under 5 eV.", "At 633 nm, by axis, ε is −3.7 + 20i across c and 0.74 + 7.0i along c. Depending on the polarisation, it reflects 57% across c and 34% along c, a contrast of 23 points.", "Between 0.5 and 5 eV, a small sphere of it in water absorbs with its most prominent peak at 1.86 eV, where its cross-section for each volume is 16 μm² per μm³ and ε is −2.0 + 7.0i for the polarisation that absorbs most. By 5 eV that cross-section has risen further, to 106. The sphere's plasmon needs ε₁ near −3.5 and a small ε₂.", "From 1.94 eV to 2.88 eV, ε₁ is negative for one polarisation and positive for another. But to count as hyperbolic it has to be larger in size than ε₂ in both, and no such range is 0.05 eV wide. Within that stretch it comes nearest at 2.29 eV, where ε is −7.4 + 18i across c and 5.8 + 14i along c."]}, "run_times": {"this_property": ["r²SCAN single point with independent-particle optics (10 atoms, 294 k-points, 147-point k-mesh for the optics, 133 bands, k·p interpolation between the k-points): 93 s on 4 vCPUs (AMD EPYC)."]}}